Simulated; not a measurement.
{"formula": "MgZnAl14", "space_group": "Amm2", "property": "optical response and colour of a metal", "method": {"name": "r²SCAN", "program": "dft", "known_error": "In our tests on 21 metals, its reflectance near 633 nm missed the measured one by 4 percentage points in the median, but by 19 to 28 in copper, TiN and AuAl₂, and in an earlier test by 38 in VN."}, "notes": ["The spectrum is that of independent particles, without local fields or spin–orbit coupling. The free electrons' damping isn't calculated, but taken as 0.1 eV. The transitions between bands are smeared by 0.1 eV, and their lifetimes, which would smooth peaks and dips, are left out.", "A reflectance is a flat surface's at normal incidence, and the colour is that of its mirror reflection in daylight. They and ε are means over polarisations. The film is free-standing and has that mean ε, and the sunlight is AM1.5G. The sphere is far smaller than the wavelength, and a value for a range is a mean over photon energy.", "The lowest plasmon is taken as the first energy at which ε₁ rises through zero with an ε₂ under 2, or under 5 if that zero is sharp. The strongest peak of energy loss can lie far higher. Over 8 eV ε₁ often grazes zero, so the plasmon can be many eV wide, and another zero could have counted. Its energy hasn't been tested against measurement."], "values": {"unscreened_plasma_energy_of_free_electrons_eV": 9.16, "least_unscreened_plasma_energy_over_polarisations_eV": 8.74, "polarisation_of_plasmon_and_onset": "none, as they are those of the mean ε", "lowest_plasmon_eV": 15.54, "interband_onset_eV": null, "reflectance_percent": {"450 nm": 93, "550 nm": 93, "633 nm": 93, "650 nm": 93}, "permittivity_at_633_nm": {"ε1": -60, "ε2": 18}, "interband_ε2": {"0.5 eV": 212, "0.75 eV": 111, "1 eV": 116, "1.25 eV": 65, "1.5 eV": 39, "2 eV": 16, "3 eV": 4.4, "5 eV": 1.0}, "plasmonic_quality_−ε1/ε2_at_633_nm": 3.3, "colour_CIELAB": {"L*": 97, "a*": 0, "b*": 0, "C*": 0}, "sunlight_absorbed_by_an_opaque_piece_percent": 7, "daylight_through_a_10_nm_film_percent": 8, "width_of_hyperbolic_range_eV": 0.0, "absorption_of_a_small_sphere_in_water_um2_per_um3": {"400 to 700 nm": 1.9, "700 to 1350 nm": 0.57}, "mean_interband_ε2_from_800_to_2500_nm": 97}, "structure": {"cell": {"a": 9.357, "b": 5.644, "c": 9.836}, "sites": [["Mg", "2a", 0, 0, 0], ["Zn", "2a", 0, 0, 0.497], ["Al", "2b", 0.5, 0, 0.4986], ["Al", "2b", 0.5, 0, 0.9982], ["Al", "4c", 0.2469, 0, 0.664], ["Al", "4c", 0.2533, 0, 0.1665], ["Al", "4d", 0, 0.248, 0.2505], ["Al", "4e", 0.5, 0.249, 0.7477], ["Al", "8f", 0.2532, 0.2481, 0.4141]], "relaxed_in": "r²SCAN", "starting_structure": "a calculated one from the Alexandria database"}, "ground_state": {"method": "r²SCAN", "program": "dft", "energy_above_hull_meV_per_atom": 64, "magnetic_order": "none"}, "notes_on_the_results": {"notes": ["The free electrons' plasma energy is 9.16 eV (9.7 along a, 9.0 along b and 8.7 along c). With the transitions between bands, the lowest plasmon lies at 15.54 eV, where the mean ε₁ rises through zero and ε₂, with the free electrons' part, is 0.08.", "The mean ε₂ of the transitions between bands is already over 1 at 0.3 eV, the lowest energy that is looked at, so no onset is given. A clear window, in which it stays under 1 just above the plasmon, is looked for only where the plasmon lies under 5 eV.", "The absorption of a small sphere of it in water has no strong, clear peak between 0.5 and 5 eV, but rises to 22 μm² per μm³ by 5 eV. The sphere's plasmon needs ε₁ near −3.5 and a small ε₂."]}, "run_times": {"this_property": ["r²SCAN single point with independent-particle optics (16 atoms, 256 k-points, 116 bands, k·p interpolation between the k-points): 62 s on 16 vCPUs (AMD EPYC)."]}}